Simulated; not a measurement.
{"formula": "CoAl3", "space_group": "Pnma", "property": "Raman spectrum", "method": {"name": "harmonic modes at Γ, from force constants by perturbation theory in r²SCAN", "program": "The DFT code, with our own scripts for the modes and their symmetries", "known_error": "In our tests on 8 metals, half of 23 measured Raman lines were met within 2.1%, but three were 13 to 15% off."}, "notes": ["The lines' areas aren't calculated.", "The k-points can move a metal's low modes far: in our tests a denser mesh raised one by half in one metal, and made a large imaginary one real in another.", "The remaining notes are on the crystal's structure and ground state.", "r²SCAN puts the magnetic metals Cr, Fe and Co too low in energy beside many of their compounds, so one that has been made can seem unstable, most of all where that element is among its competing phases."], "caution": "Some of these results are doubtful; see the notes after them.", "values": {"lines_allowed_by_symmetry": 24, "strongest_line_cm-1": null, "strongest_line_percent_of_area": null, "strongest_line_efficiency_1e-9_per_cm_per_sr": null, "total_efficiency_1e-9_per_cm_per_sr": null, "lines": [{"frequency_cm-1": 128, "symmetry": "Ag", "kinetic_energy_and_motion": "Co 54%, Al 46%"}, {"frequency_cm-1": 132, "symmetry": "B1g", "kinetic_energy_and_motion": "Al 98%"}, {"frequency_cm-1": 134, "symmetry": "B2g", "kinetic_energy_and_motion": "Co 84%, Al 16%"}, {"frequency_cm-1": 147, "symmetry": "Ag", "kinetic_energy_and_motion": "Al 74%, Co 26%"}, {"frequency_cm-1": 155, "symmetry": "B3g", "kinetic_energy_and_motion": "Al 99%"}, {"frequency_cm-1": 179, "symmetry": "B1g", "kinetic_energy_and_motion": "Al 100%"}, {"frequency_cm-1": 191, "symmetry": "Ag", "kinetic_energy_and_motion": "Co 78%, Al 22%"}, {"frequency_cm-1": 203, "symmetry": "B3g", "kinetic_energy_and_motion": "Co 52%, Al 48%"}, {"frequency_cm-1": 216, "symmetry": "B2g", "kinetic_energy_and_motion": "Al 75%, Co 25%"}, {"frequency_cm-1": 250, "symmetry": "B1g", "kinetic_energy_and_motion": "Co 93%"}, {"frequency_cm-1": 257, "symmetry": "B2g", "kinetic_energy_and_motion": "Co 53%, Al 47%"}, {"frequency_cm-1": 259, "symmetry": "B3g", "kinetic_energy_and_motion": "Al 65%, Co 35%"}, {"frequency_cm-1": 285, "symmetry": "Ag", "kinetic_energy_and_motion": "Al 78%, Co 22%"}, {"frequency_cm-1": 287, "symmetry": "B3g", "kinetic_energy_and_motion": "Al 94%"}, {"frequency_cm-1": 301, "symmetry": "B2g", "kinetic_energy_and_motion": "Al 80%, Co 20%"}, {"frequency_cm-1": 303, "symmetry": "B1g", "kinetic_energy_and_motion": "Al 95%"}, {"frequency_cm-1": 335, "symmetry": "B2g", "kinetic_energy_and_motion": "Al 88%"}, {"frequency_cm-1": 341, "symmetry": "Ag", "kinetic_energy_and_motion": "Al 88%"}, {"frequency_cm-1": 347, "symmetry": "B2g", "kinetic_energy_and_motion": "Al 95%"}, {"frequency_cm-1": 352, "symmetry": "B1g", "kinetic_energy_and_motion": "Al 100%"}, {"frequency_cm-1": 357, "symmetry": "Ag", "kinetic_energy_and_motion": "Al 98%"}, {"frequency_cm-1": 398, "symmetry": "B3g", "kinetic_energy_and_motion": "Al 94%"}, {"frequency_cm-1": 402, "symmetry": "Ag", "kinetic_energy_and_motion": "Al 94%"}, {"frequency_cm-1": 438, "symmetry": "B2g", "kinetic_energy_and_motion": "Al 98%"}], "optical_modes_by_where_symmetry_allows_them": {"Raman": "7Ag + 5B1g + 7B2g + 5B3g", "infrared": "6B1u + 4B2u + 6B3u", "neither Raman nor infrared": "5Au"}}, "structure": {"cell": {"a": 6.827, "b": 7.348, "c": 4.475}, "sites": [["Co", "4c", 0.136, 0.25, 0.0609], ["Al", "4c", 0.4834, 0.25, 0.9269], ["Al", "8d", 0.1682, 0.5675, 0.9097]], "relaxed_in": "r²SCAN", "starting_structure": "a calculated one from the Alexandria database"}, "ground_state": {"method": "r²SCAN", "program": "dft", "energy_above_hull_meV_per_atom": 16, "magnetic_order": "none"}, "notes_on_the_results": {"notes": ["In r²SCAN the crystal has no gap, so any laser would be in resonance.", "A separate calculation of its harmonic spectrum, by frozen waves, found no imaginary mode at its own wavevectors.", "The remaining notes are on the crystal's structure and ground state.", "The crystal lies 16 meV per atom above another structure of this formula, one built by analogy with a form of IrAl₃, in space group P6_3/mmc."]}, "run_times": {"this_property": ["r²SCAN DFPT Γ-point phonons with their ground state (16 atoms, 400 k-points): 22 min on 16 vCPUs (Intel Xeon)."]}}